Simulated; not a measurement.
{"formula": "BiAuOS", "space_group": "C2/m", "property": "electronic permittivity and Born charges", "method": {"name": "HSE06 perturbation theory, with the ions held, on the structure from r²SCAN", "program": "dft", "known_error": "In our tests of HSE06 on 19 crystals without moments, the electronic permittivity was typically 2% from the measured one, and at worst 35% too low."}, "notes": ["HSE06, or a U, can also open a gap in a crystal that is really a metal, and an insulator's response then doesn't apply to it.", "The structure's stability wasn't tested in HSE06."], "caution": "Some of these results are doubtful; see the notes after them.", "values": {"electronic_permittivity": null, "refractive_index": null, "principal_refractive_indices": null, "birefringence": null, "reflectance_below_the_gap": null, "electronic_polarisability_Å3_per_formula_unit": null, "electronic_permittivity_tensor": null, "born_charges_e": null}, "structure": {"cell": {"a": 5.72, "b": 5.675, "c": 9.246, "beta": 93.45}, "sites": [["Bi", "4i", 0.2149, 0, 0.3671], ["Au", "4e", 0.25, 0.25, 0], ["O", "4h", 0, 0.2431, 0.5], ["S", "4i", 0.2442, 0, 0.7926]], "relaxed_in": "r²SCAN", "starting_structure": "a calculated one from the Open Quantum Materials Database"}, "ground_state": {"method": "r²SCAN", "program": "dft", "energy_above_hull_meV_per_atom": 29, "magnetic_order": "none"}, "notes_on_the_results": {"notes": ["The numbers that follow are only as calculated, and are too unsure to count as results. The response to a field didn't converge with the k-points of our usual mesh, and no finer one was run.", "Electronic permittivity ε∞, with the ions held: 11.00 along b, and from 8.29 to 10.46 in the plane of a and c, with a mean of 9.92. Well below the gap and above the vibrations, the mean gives a refractive index of 3.149, and the birefringence is 0.437.", "Born charges in e, as means over directions: Bi +5.55, Au +0.80 (principal values +0.05, +0.87 and +1.50), O −3.75, S −2.61 (principal values −3.18, −2.52 and −2.13).", "The crystal has no gap in r²SCAN, and a separate run found one of 0.30 eV in HSE06. Band gap in HSE06, with spin–orbit coupling: none, or under 0.05 eV, against 0.30 eV without it.", "Where the gap without exact exchange is narrow or closed, as it is here, HSE06's electronic permittivity can be far off.", "The remaining notes are on the crystal's structure and ground state.", "The ground state's bands, in r²SCAN, touch or overlap only slightly, and that functional can close a real gap.", "Spin–orbit coupling takes the ground state's density of states at the Fermi level from 0.00 to 0.02 per eV per atom."]}, "run_times": {"this_property": ["HSE06 single point (8 atoms, 64 k-points): 13 s on 16 vCPUs (AMD EPYC).", "HSE06 DFPT permittivity and Born charges with their ground state (8 atoms, 64 k-points): 10 min on 16 vCPUs (AMD EPYC).", "Together these used 2.7 vCPU-hours."]}}